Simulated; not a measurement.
{"formula": "Ca2MgZn3Ga4", "space_group": "P-4m2", "property": "Bader charges", "method": {"name": "r²SCAN, with Bader's analysis of the density", "program": "our DFT code", "known_error": "In our tests on over 100 crystals, our DFT code's and VASP's mean charges of an element differed by 0.01 e in the median, and by about 0.3 e at most, in perchlorates, where our DFT code's match a calculation with all the electrons."}, "notes": ["Sites are numbered by element in the order of the structure's list, and are given only where an element's atoms differ by 0.05 e or more.", "A Bader charge is not an oxidation state: in a salt it's usually smaller, and in an alloy it also counts how the atoms share the space.", "Our own script averages the atoms' charges, and gives any maximum of the density on a bond between two like atoms of a non-metal or metalloid to those atoms.", "Electrons between the atoms, as in an electride, count as an atom's unless the density has a maximum there."], "values": {"mean_charges_e": {"Ca": 1.39, "Mg": 1.49, "Zn": -0.44, "Ga": -0.74}, "charges_of_unlike_sites_e": {"Zn1": -0.48, "Zn2": -0.42, "Ga1": -0.26, "Ga2": -0.26, "Ga3": -1.22}, "mean_basin_volumes_Å3": {"Ca": 14.7, "Mg": 6.9, "Zn": 20.3, "Ga": 24.7}}, "structure": {"cell": {"a": 4.17, "c": 11.262}, "sites": [["Ca", "2g", 0, 0.5, 0.2602], ["Mg", "1a", 0, 0, 0], ["Zn", "1b", 0.5, 0.5, 0], ["Zn", "2g", 0, 0.5, 0.6346], ["Ga", "1c", 0.5, 0.5, 0.5], ["Ga", "1d", 0, 0, 0.5], ["Ga", "2g", 0, 0.5, 0.8529]], "relaxed_in": "r²SCAN", "starting_structure": "a calculated one from the Alexandria database"}, "ground_state": {"method": "r²SCAN", "program": "our DFT code", "energy_above_hull_meV_per_atom": 49, "magnetic_order": "none"}, "run_times": {"this_property": ["Our DFT code, r²SCAN single point with Bader charges (10 atoms, 432 k-points): 27 s on 4 vCPUs (AMD EPYC)."]}}